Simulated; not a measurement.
{"formula": "Sc2Pd3Ag3", "space_group": "P6_3/mmc", "property": "Bader charges", "method": {"name": "r²SCAN, with Bader's analysis of the density", "program": "our DFT code", "known_error": "In our tests on over 100 crystals, our DFT code's and VASP's mean charges of an element differed by 0.01 e in the median, and by about 0.3 e at most, in perchlorates, where our DFT code's match a calculation with all the electrons."}, "notes": ["A Bader charge is not an oxidation state: in a salt it's usually smaller, and in an alloy it also counts how the atoms share the space.", "Our own script averages the atoms' charges, and gives any maximum of the density on a bond between two like atoms of a non-metal or metalloid to those atoms.", "Electrons between the atoms, as in an electride, count as an atom's unless the density has a maximum there."], "structure": {"cell": {"a": 5.75, "c": 9.344}, "sites": [["Sc", "2a", 0, 0, 0], ["Sc", "2c", "1/3", "2/3", 0.25], ["Pd", "6g", 0.5, 0, 0], ["Ag", "6h", 0.8296, 0.6592, 0.25]], "relaxed_in": "r²SCAN", "starting_structure": "a calculated one, made by putting other elements into a structure from the Materials Project or the Crystallography Open Database and relaxing it with the learned potential PET-OMat"}, "values": {"mean_charges_e": {"Sc": 1.65, "Pd": -0.67, "Ag": -0.44}, "mean_basin_volumes_Å3": {"Sc": 10.5, "Pd": 19.1, "Ag": 18.5}}, "ground_state": {"method": "r²SCAN", "program": "our DFT code", "energy_above_hull_meV_per_atom": 57, "magnetic_order": "none"}, "run_times": {"this_property": ["Our DFT code, r²SCAN single point with Bader charges (16 atoms, 486 k-points): 39 s on 4 vCPUs (Intel Xeon)."]}}